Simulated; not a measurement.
{"formula": "BaZnTiSe4", "space_group": "P4/nbm", "property": "lattice thermal conductivity", "of": {"temperature_K": 600}, "method": {"name": "the phonons' Boltzmann equation with three-phonon, four-phonon and isotope scattering, and wave-like tunnelling between branches, on forces from r²SCAN+rVV10", "program": "The DFT code, phono3py 4.13 and FourPhonon 1.3, with our own scripts for the force constants", "known_error": "In our test of r²SCAN near 300 K on 7 crystals with such strongly damped phonons, it was typically a factor of 1.4 from the measured value, and mostly too low."}, "notes": ["The crystal is taken as perfectly ordered, and any mixing of its elements on one kind of site, as in a solid solution, would usually lower the conductivity, and greatly if their masses differ widely.", "The conductivity is a mean over directions, for the perfect lattice as it is at 0 K, whether or not that survives to this temperature.", "The force constants were fitted to the forces in 72 randomly displaced supercells, with Born charges found by perturbation theory with r²SCAN.", "The strongest bonds set the cubic forces' share, which says little of a loosely held atom.", "The carriers' medians are weighted by the heat that each mode carries, and that of the free path needn't be the product of the other two. These medians follow whichever modes still carry the heat, so more scattering can raise them.", "Branches are counted from the lowest at each wavevector.", "The phonons' mesh has 539 wavevectors, and a listed mode's share of the heat is that of all its equivalent wavevectors together. The modes nearest Γ also stand for the longer waves that the mesh misses, so their shares, and those of the lowest frequencies, depend on the mesh.", "Tunnelling between branches is in the conductivity, and is left out of the shares of the heat and of the medians.", "Wavevectors q are in the reciprocal axes of the conventional cell.", "The remaining notes are on the crystal's structure and ground state.", "The gap in r²SCAN+rVV10 is typically 20 to 30% too narrow, by our tests."], "caution": "Some of these results are doubtful; see the notes after them.", "values": {"conductivity_W_per_m_K": 0.94, "conductivity_by_axis_W_per_m_K": {"a": 0.77, "b": 0.77, "c": 1.3}, "isotopically_pure_conductivity_W_per_m_K": 0.95, "conductivity_in_100_nm_grains_W_per_m_K": 0.8, "conductivity_by_axis_within_one_100_nm_grain_W_per_m_K": {"a": 0.65, "b": 0.65, "c": 1.1}, "frequency_below_which_heat_is_carried_in_100_nm_grains_cm-1": {"50%": 40, "90%": 103}, "percent_of_heat_by_the_lowest_three_branches_in_100_nm_grains": 46, "lattice_thermal_diffusivity_mm2_per_s": 0.67, "isochoric_heat_capacity_MJ_per_m3_K": 1.4, "heat_carriers": {"median_free_path_nm": 9.2, "median_speed_km_per_s": 1.7, "median_lifetime_ps": 5.5, "percent_of_heat_capacity_that_carries_half_the_heat": 1.4}, "frequency_below_which_heat_is_carried_cm-1": {"50%": 34, "90%": 97}, "percent_of_heat_by_frequency_cm-1": {"0 to 20": 26, "20 to 40": 32, "40 to 60": 15, "60 to 80": 10, "80 to 100": 8, "100 to 120": 4, "120 to 140": 4, "over 140": 2}, "percent_of_heat_by_branch": {"1": 20, "2": 22, "3": 11, "4": 16, "5": 3, "6": 2, "7 to 42": 27}, "modes_that_carry_the_most_heat": [{"branch": 4, "at": "q = (1/7, 0, 1/11)", "equivalent_wavevectors": 8, "frequency_cm-1": 26, "speed_km_per_s": 3.3, "lifetime_ps": 11, "percent_of_heat": 3.6}, {"branch": 2, "at": "q = (1/7, 0, 0)", "equivalent_wavevectors": 4, "frequency_cm-1": 11, "speed_km_per_s": 1.8, "lifetime_ps": 55, "percent_of_heat": 3.4}, {"branch": 2, "at": "q = (1/7, 0, 1/11)", "equivalent_wavevectors": 8, "frequency_cm-1": 17, "speed_km_per_s": 2.1, "lifetime_ps": 21, "percent_of_heat": 2.8}, {"branch": 1, "at": "q = (1/7, 0, 1/11)", "equivalent_wavevectors": 8, "frequency_cm-1": 13, "speed_km_per_s": 1.7, "lifetime_ps": 29, "percent_of_heat": 2.5}, {"branch": 3, "at": "q = (1/7, 0, 0)", "equivalent_wavevectors": 4, "frequency_cm-1": 20, "speed_km_per_s": 3.4, "lifetime_ps": 12, "percent_of_heat": 2.5}, {"branch": 1, "at": "q = (1/7, 0, 0)", "equivalent_wavevectors": 4, "frequency_cm-1": 10, "speed_km_per_s": 1.7, "lifetime_ps": 46, "percent_of_heat": 2.3}, {"branch": 4, "at": "q = (1/7, 1/7, 1/11)", "equivalent_wavevectors": 8, "frequency_cm-1": 31, "speed_km_per_s": 3.0, "lifetime_ps": 8.2, "percent_of_heat": 2.0}, {"branch": 1, "at": "q = (0, 0, 1/11)", "equivalent_wavevectors": 2, "frequency_cm-1": 9, "speed_km_per_s": 1.8, "lifetime_ps": 76, "percent_of_heat": 1.9}], "heat_capacity_weighted_anharmonic_linewidth_percent_of_frequency": 4.9, "cubic_forces_at_classical_thermal_displacements_percent_of_harmonic": 26, "four_phonon_percent_of_heat_carrying_phonons_scattering": 14, "tunnelling_percent_of_conductivity": 15}, "structure": {"origin_choice": 2, "cell": {"a": 8.209, "c": 6.042}, "sites": [["Ba", "2a", 0.25, 0.25, 0], ["Zn", "2d", 0.75, 0.25, 0.5], ["Ti", "2c", 0.75, 0.25, 0], ["Se", "8m", 0.0866, 0.9134, 0.2422]], "relaxed_in": "r²SCAN+rVV10", "starting_structure": "a calculated one, made by putting other elements into a structure from the Materials Project or the Crystallography Open Database and relaxing it with the learned potential PET-OMat"}, "ground_state": {"method": "r²SCAN+rVV10", "program": "dft", "energy_above_hull_meV_per_atom": 47, "magnetic_order": "none"}, "notes_on_the_results": {"notes": ["The conductivity would be 17% higher without four-phonon scattering, and 1% lower in the relaxation-time approximation.", "Our own correction for the longest sound waves, which phono3py's mesh samples poorly, gives 10% of the conductivity.", "The grains' walls are taken to scatter every phonon. The conductivity in grains includes 0.14 W/(m K) of tunnelling, which was calculated again with the walls' scattering added to the modes' widths. The values by axis within one grain include tunnelling.", "Tunnelling isn't calculated again for the mean values without four-phonon scattering and with one isotope of each element, but is held at 0.14 W/(m K).", "By the fitted force constants, the lowest optical mode at Γ is 20 cm⁻¹, with 67% of its kinetic energy on Ba and 33% on Se; and the lowest mode of the waves that double the cell, at X, is 31 cm⁻¹, moving the atoms mostly along c, with 55% of its kinetic energy on Ba and 36% on Se. Under 40 cm⁻¹ the fit can be off by tens of cm⁻¹, and can hide a weak instability. A mode can be low because its atoms are heavy, so these shares needn't show which atom is held most loosely.", "At 600 K its phonons are strongly damped. Heat then also shifts their frequencies, which is left out, and can change the value by a third or more.", "A separate calculation of its harmonic spectrum, by frozen waves, found no imaginary mode at its own wavevectors."]}, "run_times": {"this_property": ["Drawing of randomly displaced supercells: 1 s on 4 vCPUs (AMD EPYC).", "r²SCAN+rVV10 single point, 76 runs: from 12 s (42 atoms, 6 k-points) to 58 s (70 atoms, 12 k-points) on 16 vCPUs, summing to 28 min.", "r²SCAN DFPT permittivity and Born charges with their ground state (14 atoms, 48 k-points, further k-points of its own for the field's response): 25 s on 16 vCPUs (AMD EPYC).", "phono3py and FourPhonon, phonon Boltzmann transport with three-phonon scattering and randomly sampled four-phonon processes, after a fit of force constants to given forces (14 atoms, 539 three-phonon q-points): 2.7 min on 16 vCPUs (AMD EPYC).", "Together these used 8.2 vCPU-hours."]}}